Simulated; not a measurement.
{"formula": "Sc2Co2Zn", "space_group": "C2/c", "property": "altermagnetism and spin splitting", "method": {"name": "r²SCAN", "program": "dft", "known_error": "Its classing of a given order agreed with a second analysis for all 137 antiferromagnets in our tests, so it is as sure as the calculated order and structure."}, "notes": ["The remaining notes are on the crystal's structure and ground state.", "r²SCAN puts the magnetic metals Cr, Fe and Co too low in energy beside many of their compounds, so one that has been made can seem unstable, most of all where that element is among its competing phases.", "r²SCAN can give a metal moments that are too large, or that the real one lacks, and can choose the wrong order."], "caution": "Some of these results are doubtful; see the notes after them.", "values": {"is_altermagnet": false, "largest_spin_moment_within_a_sphere_μB": 0.88, "best_other_order_less_best_altermagnet_meV_per_magnetic_atom": -1.0}, "structure": {"cell": {"a": 9.002, "b": 4.954, "c": 7.347, "beta": 106.79}, "sites": [["Sc", "8f", 0.147, 0.1555, 0.1462], ["Co", "8f", 0.1424, 0.3501, 0.5088], ["Zn", "4e", 0, 0.6568, 0.25]], "relaxed_in": "r²SCAN", "starting_structure": "a calculated one from the Alexandria database"}, "ground_state": {"method": "r²SCAN", "program": "dft", "energy_above_hull_meV_per_atom": 108, "magnetic_order": "antiferromagnetic"}, "notes_on_the_results": {"notes": ["In the calculated order, spins are parallel out to 2.21 Å, and opposed in all of the Co–Co pairs at 2.93 Å and in none at 3.92 Å. The real crystal's pattern can be another.", "It isn't an altermagnet, since a translation takes one spin's atoms to the other's, which makes the two spins' bands the same at every k-point. Of the orders that were searched, the best altermagnet lies within 4 meV per Co of it, which is too close to rank. That compares the best order of each sort on the structure and k-points of the search's rougher runs, and so leaves out what each gains by relaxing.", "The remaining notes are on the crystal's structure and ground state.", "Another structure of this formula, one from Alexandria in space group Immm, lies 32 meV per atom below the crystal."]}}